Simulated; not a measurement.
{"formula": "Ca2Ge", "space_group": "Fm-3m", "property": "point defect", "of": {"defect": "La on Ca's site"}, "method": {"name": "HSE06 supercell at one k-point, with the atoms held where r²SCAN left them after a search in PBEsol, and corrected for its size", "program": "VASP 6.6.1, with our DFT code for the band gap and the permittivities, and pydefect 0.10.1 for the correction"}, "notes": ["Charges from +1 to −1 were calculated, in a supercell of 48 atoms whose images lie 12.4 Å apart. There, at one mean-value k-point, away from Γ, VASP relaxed ten defect structures with PBEsol, and then, with r²SCAN, the best at each charge that the defect held. A relaxation stops, often at its first step in the second functional, once it is predicted to gain under 4 meV more in the first or 8 meV in the second, and that gain is counted. One that runs out of steps may have up to 50 meV left. The size correction (after Kumagai and Oba) uses a static permittivity of 15.9.", "Only the nearest neighbours are listed, so longer bonds may be left out.", "A shallow level's depth isn't the hybrid's own, since the model takes its mass and permittivity from the study in r²SCAN."], "caution": "Some of these results are doubtful; see the notes after them.", "structure": {"cell": {"a": 7.172}, "sites": [["Ca", "8c", 0.25, 0.25, 0.25], ["Ge", "4a", 0, 0, 0]], "relaxed_in": "r²SCAN", "starting_structure": "a calculated one from the Materials Project"}, "values": {"host_band_gap_eV": 1.03, "stable_charges": [1, 0], "transition_levels": [{"charges": "+1/0", "above_valence_band_eV": 1.01, "below_conduction_band_eV": 0.02, "kind": "shallow donor"}]}, "ground_state": {"method": "r²SCAN", "program": "our DFT code", "energy_above_hull_meV_per_atom": 0, "magnetic_order": "none"}, "notes_on_the_results": {"notes": ["VASP then ran HSE06 on two of the defect's structures and on the perfect cell, with the atoms held. Those are the states that were stable in r²SCAN or might become so, with any other spin that lay lowest in PBEsol but that neither of the two could hold, and the hybrid hasn't tested any other charge. The valence-band top is the perfect cell's highest level, moved by r²SCAN's step from its k-point to the true top, and the gap of 1.0 eV is HSE06's by our DFT code.", "As the Fermi level rises through the gap, the defect's charge goes from +1 to 0. (+1/0) is shallow: no deeper state of its electron was found, and a hydrogen-like model with a calculated band mass of 0.45 free-electron masses binds it by roughly 0.024 eV. No negative state was found to be stable in the gap.", "Counting from the valence-band top, the study from r²SCAN's energies, in the same gap, has (+1/0) shallow, about 0.024 eV from the conduction-band bottom by a hydrogen-like model.", "At a charge of +1, it has 4 Ge at 3.07 Å and 6 Ca at 3.66 Å, where Ca had 4 Ge at 3.11 Å and 6 Ca at 3.59 Å.", "In HSE06 some of the charge is in a band at a charge of 0, so that state is left out.", "Where La has a partly filled d or f shell, its levels are less sure, since its structures and spins come from semilocal functionals, and a hybrid too can misplace such a shell. At a charge of −1 the extra electrons spread widely from each of the search's usual starting structures that settled in PBEsol, whose conduction band lies too low. So four distorted starting structures were relaxed again at a k-point where that band lies 0.34 eV higher. None gave a settled structure with those electrons localised in the gap. A DX centre isn't ruled out.", "These further numbers aren't settled. A state at a charge of 0 isn't counted, since some of the charge is in a band. If it is counted, then by HSE06's own states, at +1 and 0, (+1/0) lies 0.05 eV inside the conduction band. The energy of so spread an electron depends on the cell. At its one k-point, the perfect crystal's lowest empty level lies 0.32 eV above the conduction-band bottom, and the electron gains up to 0.09 eV by exchange with itself.", "The remaining notes are on the crystal's structure and ground state.", "At its size, the gap in r²SCAN is typically 20 to 40% too narrow, by our tests, and can be under half the real one."], "on_the_method": {"known_error": "Twenty donors' levels were 0.13 eV from measured ones on average, but the eight deeper than 0.1 eV were 0.3 off and the worst 1.2."}}, "run_times": {"this_property": ["Our DFT code, r²SCAN single point (3 atoms, 5×5×5 k-mesh): 4 s on 4 vCPUs (Intel Xeon).", "Our DFT code, HSE06 single point with band energies (3 atoms, 6×6×6 k-mesh, bands at 2 k-points): 12 s on 16 vCPUs (Intel Xeon).", "Our DFT code, r²SCAN single point with band energies (3 atoms, 6×6×6 k-mesh, bands at 4 k-points): 5 s on 4 vCPUs (Intel Xeon).", "Our DFT code, r²SCAN DFPT Γ-point phonons, permittivity and Born charges with their ground state (3 atoms, 6×6×6 k-mesh, further k-points of its own for the field's response): 25 s on 4 vCPUs (Intel Xeon).", "pydefect, finite-size charge corrections, 10 runs: 1 to 3 s each on 4 vCPUs, summing to 20 s.", "Its runs, timed or not, include those on the perfect crystal, and the semilocal search for the defect's structures."]}}